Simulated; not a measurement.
{"formula": "Ca3MnO4", "space_group": "C2/m", "property": "magnetic ordering temperature, exchange couplings and magnons", "method": {"name": "r²SCAN+U (U = 1.7 eV on Mn) fit to collinear orders' energies, with a classical Monte Carlo", "program": "The DFT code and UppASD 6.0.2", "known_error": "On oxides and fluorides with a U it was mostly too low, and came within a quarter of the measured ordering temperature for 7 of 9 in our first test but only 1 of 11 in a second, where it gave 0.1 to 2 times the measured one, and it was far too high for a ferromagnetic iodide."}, "notes": ["The couplings are from the energies of collinear orders, with the relaxed crystal held. 20 runs were made, in cells of up to 32 atoms. The k-meshes have 24 to 48 points.", "The Curie–Weiss temperature is much rougher than an ordering temperature, and can have the wrong sign where couplings compete.", "A coupling's neighbours are the number of such pairs that an atom of its first site has, on average.", "With the same couplings, quantum spins S would have mean-field and Curie–Weiss temperatures (S + 1)/S times as large as these classical ones.", "With a U the couplings and magnons may still be too strong. Classical spins order too low, which can hide that in the temperature.", "The remaining notes are on the crystal's structure and ground state.", "In our tests on oxides of divalent Mn or Ni, the gap in r²SCAN with a U was mostly too narrow, by up to 1.8 eV.", "r²SCAN+U can choose the wrong magnetic order, or give one to a crystal that really has none."], "caution": "Some of these results are doubtful; see the notes after them.", "structure": {"cell": {"a": 11.007, "b": 3.331, "c": 5.77, "beta": 99.89}, "sites": [["Ca", "2a", 0, 0, 0], ["Ca", "4i", 0.2489, 0, 0.7458], ["Mn", "2d", 0, 0.5, 0.5], ["O", "4i", 0.1198, 0, 0.3805], ["O", "4i", 0.3754, 0, 0.131]], "relaxed_in": "r²SCAN+U (U = 1.7 eV on Mn)", "starting_structure": "a calculated one from the Materials Project"}, "values": {"neel_temperature_K": 3.4, "mean_field_temperature_K": 11, "curie_weiss_temperature_K": -14, "model_keeps_the_order": true, "magnon_bandwidth_meV": 1.1, "fastest_magnon_speed_km_per_s": 0.56, "mean_spins_with_what_they_induce_μB": {"Mn": 5.0}, "chief_couplings": [{"pair": "Mn–Mn", "distance_Å": 3.33, "neighbours": 2, "spins": "opposed", "J_meV": -1.32}, {"pair": "Mn–Mn", "distance_Å": 5.75, "neighbours": 4, "spins": "half opposed", "J_meV": -0.02}, {"pair": "Mn–Mn", "distance_Å": 5.77, "neighbours": 2, "spins": "parallel", "J_meV": -0.01}, {"pair": "Mn–Mn", "distance_Å": 6.66, "neighbours": 6, "spins": "67% opposed", "J_meV": -0.08}, {"pair": "Mn–Mn", "distance_Å": 7.44, "neighbours": 8, "spins": "half opposed", "J_meV": -0.04}]}, "ground_state": {"method": "r²SCAN+U", "program": "dft", "energy_above_hull_meV_per_atom": 20, "magnetic_order": "antiferromagnetic"}, "notes_on_the_results": {"notes": ["They are fitted to E = −Σ J e·e over pairs of unit vectors, so a positive J favours parallel spins. There are 7 couplings, out to 7.4 Å, which take in those of longer bonds. The fit misses the energies by 0.00 meV per spin, where those energies span 3.2 meV per spin.", "All of one atom's couplings add up to: Mn +2.83 meV. In such a sum each counts as positive where it favours this order. In the model, parallel spins lie 3.2 meV per spin above this order, with the structure held.", "In the model this order is stable against every small turn, so no spiral, canting or other order lies lower.", "In one direction its order has next to no stiffness, since its layers or chains are hardly coupled or since couplings cancel, and a lone layer or chain of such spins never quite orders. So the Monte Carlo's figure is only an estimate: the temperature at which the order spreads across the finite sample that was simulated, or across one of its layers. Whether and where the real crystal orders would depend on its anisotropy and on quantum fluctuations, which are left out.", "The magnons are from linear spin-wave theory without anisotropy. The long waves' speed in the slowest direction couldn't be settled."]}, "run_times": {"this_property": ["r²SCAN+U single point, 14 runs (spin-polarised): from 10 s (16 atoms, 48 k-points) to 23 s (32 atoms, 3×3×3 k-mesh) on 16 vCPUs (AMD EPYC), summing to 3.3 min.", "r²SCAN+U single point, 6 runs (16 atoms, spin-polarised): from 18 s (48 k-points) to 21 s (40 k-points) on 4 vCPUs (AMD EPYC), summing to 1.9 min.", "UppASD, classical Heisenberg Monte Carlo temperature scan with the model's ground state and spin waves (2 spins and 22 couplings per cell, supercells of some thousands of spins): 21 s on 16 vCPUs (AMD EPYC).", "Together these used 66 vCPU-minutes."]}}